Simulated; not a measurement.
{"formula": "Ba3FeNb2O9", "space_group": "C2/m", "property": "altermagnetism and spin splitting", "method": {"name": "r²SCAN+U (U = 2.5 eV on Fe)", "program": "dft", "known_error": "Its classing of a given order agreed with a second analysis for all 137 antiferromagnets in our tests, so it is as sure as the calculated order and structure."}, "notes": ["The remaining notes are on the crystal's structure and ground state.", "In our tests on oxides, the gap in r²SCAN with a U missed measured ones by 0.5 eV on average, and was about as often too wide as too narrow.", "r²SCAN+U can choose the wrong magnetic order, or give one to a crystal that really has none.", "With a U, an order of the d orbitals can distort a crystal far more than it really does."], "caution": "The crystal's structure or ground state is in some doubt; see the notes after the results.", "values": {"is_altermagnet": false, "largest_spin_moment_within_a_sphere_μB": 3.51}, "structure": {"cell": {"a": 10.094, "b": 5.762, "c": 7.151, "beta": 90.28}, "sites": [["Ba", "2a", 0, 0, 0], ["Ba", "4i", 0.3346, 0, 0.6649], ["Fe", "2c", 0, 0, 0.5], ["Nb", "4i", 0.3333, 0, 0.176], ["O", "2b", 0, 0.5, 0], ["O", "4e", 0.25, 0.25, 0], ["O", "4i", 0.1746, 0, 0.3222], ["O", "8j", 0.0858, 0.2569, 0.6774]], "relaxed_in": "r²SCAN+U (U = 2.5 eV on Fe)", "starting_structure": "a calculated one, made by putting other elements into a structure from the Materials Project or the Crystallography Open Database and relaxing it with the learned potential PET-OMat"}, "ground_state": {"method": "r²SCAN+U", "program": "dft", "energy_above_hull_meV_per_atom": 0, "magnetic_order": "antiferromagnetic"}, "notes_on_the_results": {"notes": ["In the calculated order, spins are opposed in all of the Fe–Fe pairs at 5.76 Å and in half at 5.81 Å. The real crystal's pattern can be another.", "It isn't an altermagnet, since a translation takes one spin's atoms to the other's, which makes the two spins' bands the same at every k-point. None of the orders that were searched is one.", "The remaining notes are on the crystal's structure and ground state.", "The crystal's structure is within 0.1 Å of space group P-3m1.", "The crystal's relaxation began in space group P-3m1 with 15 atoms in the primitive cell, and didn't keep that symmetry.", "The lowest calculated mixture of competing phases rests on the fitted energy of Fe, with which that metal's compounds are usually off by 0.1 eV for each of its atoms, and seldom by over 0.3. Alloys and other metal-rich compounds of Fe are left out in r²SCAN+U, and one of them might lower the mixture."]}}